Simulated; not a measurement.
{"subject": "A step of wet etching: the Si–N bond of Si(NHSiH₃)₂(OH)–NHSiH₃, attacked in water by H₂PO₄⁻, with 3 further water molecules", "context": "The cluster is a free molecule that stands for one site of silicon nitride, with no lattice to hold it. The etchant is met in hot phosphoric acid. Clusters and etchants are crossed systematically, so this needn't be a workable etch, and one step's rate isn't a film's etch rate.", "cluster_smiles": "O[Si:1](N[SiH3])(N[SiH3])[NH:2][SiH3]", "etchant_smiles": "[O-:3]P(O)(O)=O", "numbered_atoms": "1 is the centre, 2 leaves it, and 3 or an atom like it attacks. Protons on N, O, S and halogens are free to move, so the names are of the starting forms.", "total_charge": -1, "method": {"search": "A learned potential (OrbMol-v2), with a correction for the solvent that we fitted to DFT, searched at random for the complexes, intermediates and saddles, with protons passing directly or by way of the other molecules. It kept only paths on which the named etchant breaks the named bond, though a water may bind the centre too, and which leave the cluster's other bonds whole. So an attack by another of the molecules, on another bond or on a capping group may be faster. Most of that search ran on a quicker network that we taught to copy the potential, which then refined the lowest. All structures are closed shells, so no path by way of radicals, or of the solid's own electrons and holes, was searched.", "structures_and_vibrations": "B3LYP-D4 in PySCF, in a C-PCM continuum of water with SMD's radii (but at least 2 Å for metals), then converged the lowest candidates, followed each saddle downhill to both its ends by relaxations in short steps, and gave the vibrations, by differences of its forces. Its basis is def2-SVP on H to F, and def2-TZVP on heavier atoms without the main groups' f functions, with diffuse functions on N, chalcogens and halogens. Every structure, vibration and energy here is from DFT or beyond. ", "energies": "Final energies are single points by PySCF, in the def2-TZVPD basis with density fitting, in SMD's continuum of water at 25 °C, with SMD18's radii for Br and I and at least 2 Å for each metal. Elements past Kr have def2's scalar-relativistic core potentials, and there is no other relativity, no spin–orbit coupling and no counterpoise correction. The second continuum is C-PCM, with 1.2 times the van der Waals radii (1.32 Å for H, and at least 2.4 Å for metals) and no surface tensions. The values in a vacuum are on the same structures. There most ions with two or more negative charges don't bind their last electrons, which only the basis holds in. CCSD(T) is a composite estimate of its basis limit in a vacuum, with ωB97M-V's solvation energy added: Hartree–Fock in quadruple zeta, MP2's correlation extrapolated from triple and quadruple zeta (both by PySCF), and Psi4's DLPNO-CCSD(T) less its local MP2 in triple zeta, with its normal cut-offs, but for a tight one on pairs and looser ones on triples. The bases are jun-cc-pV(n+d)Z for H, B to F and Al to Cl, cc-pwCVnZ for the d block, and aug-cc-pwCVnZ less its highest diffuse shell for the heavier p block, with core potentials from Cu on. The d block's outer cores and the heavier p block's d shells are correlated, and other cores are frozen. On 14 small reactions of ours, the local approximation was 0.014 eV (0.6% of their mean size) from canonical CCSD(T) on average, and at most 0.04 eV (3%), and bound every complex a little too weakly.", "charges_and_bond_orders": "Charges, Wiberg's bond orders (both in intrinsic atomic orbitals) and frontier levels are ωB97M-V's in SMD. Atoms are numbered by their lines in that point's own structure, and angles are in degrees.", "free_energies": "A free energy adds to each method's energy the zero-point and thermal terms of a rigid rotor and harmonic oscillator, with Grimme's free-rotor entropy for soft modes, at 1 mol/L. Each state is the lowest arrangement that was found for it, with no symmetry number or entropy of conformers, so values are for one bond. Changes of conformer and of hydrogen bonds, the moves of protons away from an intermediate's centre or within the reactants' and products' complexes, and a metal's uptake of water are all taken to be fast.", "barriers_and_rates": "The barrier is the largest rise in free energy along the path, from the separate reactants, their complex, or any intermediate that is reached before that rise's top. B3LYP-D4, with estimated thermal terms, judges which minima off the path are so reached. But where such a minimum seemed deep enough to raise the barrier, and its way in lay within about 30 kJ/mol of that top, ωB97M-V at 25 °C settles it for all methods. Every method's barrier is along the path that is lowest by ωB97M-V, which needn't be its own lowest. Rates are Eyring's, with no tunnelling or recrossing. The continuum is that of pure water at 25 °C at every temperature, which is a rough stand-in for a hot or concentrated bath, and its own entropy is counted in the energy. Bringing molecules together costs a gas's entropy here, so a barrier from the separate reactants probably grows too fast with temperature, by roughly 15 kJ/mol in 100 K, and these rates give no reliable activation energy."}, "known_errors": "These calculations missed their check against measurements, in every method. On 31 measured rates of molecules in water, ωB97M-V's barriers are 13 kJ/mol (17%) off on average, which is over a hundredfold in rate. It orders 49 of 53 clearly different pairs of molecules' rates rightly, but its differences are about as far off as the measured ones are large. Against 19 etch rates of Si, Ge and their compounds, each taken as one site's barrier, it's 27 kJ/mol (30%) off, and orders only 16 of 21 clear pairs rightly, so it doesn't predict selectivities. Its 22 activation energies are 30 kJ/mol (51%) too low on average. No molecule tested an oxidation, fluoride's attack on Si, or any bond of Si or Ge but Si–O, and nothing tested HfO₂, ZrO₂, a low-k film or any III–V compound but AlN. For Si–N bonds, ωB97M-V's barriers are 38 kJ/mol (40%) too low on average against six etch rates of silicon nitride, and they wrongly make it faster than silica in dilute HF. In our own tests, three new searches in place of the one, with an earlier and less thorough way of following them up, moved 102 barriers by 4 kJ/mol (6%) on average, 13 of them by over 10, and by at most 26. Converging and vibrating the structures again in a triple-zeta basis on every atom moved 21 smaller cases' barriers by 1.2 kJ/mol (1.4%) on average, and by at most 4. The forces leave out the grid's response. Adding it, on a finer grid, moved 34 structures' free energies by 0.3 kJ/mol on average (0.4% of a typical barrier), and by at most 3.", "separate_reactants": {"about": "The zero of every level is the cluster alone at 1 mol/L, and the etchant together with its waters at 1 mol/L, each in the continuum.", "cluster": {"centre": "Si2", "centre's_charge": 1.81, "centre's_neighbours": [{"atoms": "Si2–N7", "group": "NH(Si), which leaves", "length_ang": 1.717, "bond_order": 0.75, "charge": -1.2, "hydrogen_bonds_accepted": 0}, {"atoms": "Si2–O1", "group": "OH", "length_ang": 1.654, "bond_order": 0.74, "charge": -0.91, "hydrogen_bonds_accepted": 0, "angle_from_the_leaving_atom": 113}, {"atoms": "Si2–N3", "group": "NH(Si)", "length_ang": 1.715, "bond_order": 0.76, "charge": -1.2, "hydrogen_bonds_accepted": 0, "angle_from_the_leaving_atom": 108}, {"atoms": "Si2–N5", "group": "NH(Si)", "length_ang": 1.712, "bond_order": 0.77, "charge": -1.2, "hydrogen_bonds_accepted": 0, "angle_from_the_leaving_atom": 109}], "highest_filled_eV": -9.811, "lowest_empty_eV": 0.802}, "etchant_with_its_waters": {"molecules": "H₂PO₄⁻ + 3 H₂O", "highest_filled_eV": -10.132}}, "mechanism": "associative: the centre takes a new group, and the bond breaks afterwards", "lowest_path_found": [{"point": "the reactants' complex", "molecules": "Si₄H₁₃N₃O + H₂PO₄⁻ + 3 H₂O", "free_energy_at_25_C_kJ_per_mol": {"ωB97M-V": 13.9, "PBE0-D3(BJ)": 7.0, "r²SCAN-D4": 7.6, "LC-ωPBE-D3(BJ)": 11.2, "ωB97M-V in C-PCM": 11.4}, "energy_without_thermal_terms_by_ωB97M-V_kJ_per_mol": -48.1, "centre": "Si2", "centre's_charge": 1.79, "centre's_neighbours": [{"atoms": "Si2–N7", "group": "NH(Si), which leaves", "length_ang": 1.711, "bond_order": 0.79, "charge": -1.19, "hydrogen_bonds_accepted": 0}, {"atoms": "Si2–O1", "group": "OH", "length_ang": 1.648, "bond_order": 0.75, "charge": -0.9, "hydrogen_bonds_accepted": 1, "angle_from_the_leaving_atom": 108}, {"atoms": "Si2–N3", "group": "NH(Si)", "length_ang": 1.738, "bond_order": 0.72, "charge": -1.18, "hydrogen_bonds_accepted": 1, "angle_from_the_leaving_atom": 110}, {"atoms": "Si2–N5", "group": "NH(Si)", "length_ang": 1.711, "bond_order": 0.77, "charge": -1.2, "hydrogen_bonds_accepted": 0, "angle_from_the_leaving_atom": 110}]}, {"point": "saddle 1", "what": "Between the two ends of its descents, Si2–O9 forms and H30 moves from O12 to N3.", "unstable_mode_per_cm": "732i", "that_mode_mostly_changes": ["N3–H30", "O12–H30"], "free_energy_at_25_C_kJ_per_mol": {"ωB97M-V": 53.3, "PBE0-D3(BJ)": 52.1, "r²SCAN-D4": 45.9, "LC-ωPBE-D3(BJ)": 50.3, "ωB97M-V in C-PCM": 55.2}, "energy_without_thermal_terms_by_ωB97M-V_kJ_per_mol": -10.4, "centre": "Si2", "centre's_charge": 1.74, "centre's_neighbours": [{"atoms": "Si2–N7", "group": "NH(Si), which leaves", "length_ang": 1.735, "bond_order": 0.77, "charge": -1.17, "hydrogen_bonds_accepted": 0}, {"atoms": "Si2–O1", "group": "OH", "length_ang": 1.744, "bond_order": 0.58, "charge": -0.92, "hydrogen_bonds_accepted": 0, "angle_from_the_leaving_atom": 96}, {"atoms": "Si2–N3", "group": "NH(Si)", "length_ang": 1.818, "bond_order": 0.6, "charge": -1.1, "hydrogen_bonds_accepted": 1, "angle_from_the_leaving_atom": 117}, {"atoms": "Si2–N5", "group": "NH(Si)", "length_ang": 1.732, "bond_order": 0.76, "charge": -1.17, "hydrogen_bonds_accepted": 0, "angle_from_the_leaving_atom": 127}, {"atoms": "Si2–O9", "group": "O(P)", "length_ang": 1.961, "bond_order": 0.37, "charge": -0.99, "hydrogen_bonds_accepted": 0, "angle_from_the_leaving_atom": 84}], "other_changing_bonds": [{"atoms": "N3–H30", "length_ang": 1.392, "bond_order": 0.33}, {"atoms": "O12–H30", "length_ang": 1.142, "bond_order": 0.5}]}, {"point": "intermediate 1", "what": "an adduct", "molecules": "Si₄H₁₅PN₃O₅⁻ + 3 H₂O", "energy_without_thermal_terms_by_ωB97M-V_kJ_per_mol": -49.8, "note": "It's the same molecule as intermediate 2, but for its conformer and any protons away from the centre, with a like group named as the one that leaves. So no saddle need be crossed between them.", "centre": "Si2", "centre's_charge": 1.74, "centre's_neighbours": [{"atoms": "Si2–N7", "group": "NH(Si), which leaves", "length_ang": 1.758, "bond_order": 0.72, "charge": -1.16, "hydrogen_bonds_accepted": 1}, {"atoms": "Si2–O1", "group": "OH", "length_ang": 1.729, "bond_order": 0.59, "charge": -0.91, "hydrogen_bonds_accepted": 0, "angle_from_the_leaving_atom": 93}, {"atoms": "Si2–N3", "group": "NH(Si)", "length_ang": 1.731, "bond_order": 0.77, "charge": -1.17, "hydrogen_bonds_accepted": 0, "angle_from_the_leaving_atom": 123}, {"atoms": "Si2–N5", "group": "NH₂(Si)", "length_ang": 2.062, "bond_order": 0.39, "charge": -0.94, "hydrogen_bonds_accepted": 0, "angle_from_the_leaving_atom": 89}, {"atoms": "Si2–O9", "group": "O(P)", "length_ang": 1.697, "bond_order": 0.62, "charge": -0.98, "hydrogen_bonds_accepted": 0, "angle_from_the_leaving_atom": 115}]}, {"point": "intermediate 2", "what": "an adduct", "molecules": "Si₄H₁₅PN₃O₅⁻ + 3 H₂O", "free_energy_at_25_C_kJ_per_mol": {"ωB97M-V": 20.9, "PBE0-D3(BJ)": 20.2, "r²SCAN-D4": 15.9, "LC-ωPBE-D3(BJ)": 18.0, "ωB97M-V in C-PCM": 24.9}, "energy_without_thermal_terms_by_ωB97M-V_kJ_per_mol": -60.7, "note": "It's the same molecule as intermediate 1, but for its conformer and any protons away from the centre, with a like group named as the one that leaves. So no saddle need be crossed between them.", "centre": "Si2", "centre's_charge": 1.74, "centre's_neighbours": [{"atoms": "Si2–N7", "group": "NH₂(Si), which leaves", "length_ang": 2.075, "bond_order": 0.37, "charge": -0.93, "hydrogen_bonds_accepted": 0}, {"atoms": "Si2–O1", "group": "OH", "length_ang": 1.677, "bond_order": 0.69, "charge": -0.88, "hydrogen_bonds_accepted": 1, "angle_from_the_leaving_atom": 82}, {"atoms": "Si2–N3", "group": "NH(Si)", "length_ang": 1.756, "bond_order": 0.72, "charge": -1.17, "hydrogen_bonds_accepted": 1, "angle_from_the_leaving_atom": 90}, {"atoms": "Si2–N5", "group": "NH(Si)", "length_ang": 1.728, "bond_order": 0.77, "charge": -1.18, "hydrogen_bonds_accepted": 0, "angle_from_the_leaving_atom": 89}, {"atoms": "Si2–O9", "group": "O(P)", "length_ang": 1.771, "bond_order": 0.53, "charge": -0.99, "hydrogen_bonds_accepted": 0, "angle_from_the_leaving_atom": 176}]}, {"point": "saddle 2", "what": "Between the two ends of its descents, Si2–N7 breaks.", "unstable_mode_per_cm": "89i", "that_mode_mostly_changes": ["Si2–N7"], "free_energy_at_25_C_kJ_per_mol": {"ωB97M-V": 27.0, "PBE0-D3(BJ)": 29.3, "r²SCAN-D4": 23.4, "LC-ωPBE-D3(BJ)": 29.3, "ωB97M-V in C-PCM": 26.6}, "energy_without_thermal_terms_by_ωB97M-V_kJ_per_mol": -50.4, "centre": "Si2", "centre's_charge": 1.79, "centre's_neighbours": [{"atoms": "Si2–N7", "group": "NH₂(Si), which leaves", "length_ang": 2.624, "bond_order": 0.14, "charge": -0.98, "hydrogen_bonds_accepted": 0}, {"atoms": "Si2–O1", "group": "OH", "length_ang": 1.654, "bond_order": 0.73, "charge": -0.88, "hydrogen_bonds_accepted": 1, "angle_from_the_leaving_atom": 74}, {"atoms": "Si2–N3", "group": "NH(Si)", "length_ang": 1.732, "bond_order": 0.75, "charge": -1.17, "hydrogen_bonds_accepted": 1, "angle_from_the_leaving_atom": 86}, {"atoms": "Si2–N5", "group": "NH(Si)", "length_ang": 1.71, "bond_order": 0.79, "charge": -1.18, "hydrogen_bonds_accepted": 0, "angle_from_the_leaving_atom": 82}, {"atoms": "Si2–O9", "group": "O(P)", "length_ang": 1.702, "bond_order": 0.62, "charge": -0.98, "hydrogen_bonds_accepted": 0, "angle_from_the_leaving_atom": 174}]}, {"point": "the products' complex", "molecules": "Si₃H₁₀PN₂O₅⁻ + SiH₅N + 3 H₂O", "free_energy_at_25_C_kJ_per_mol": {"ωB97M-V": -30.7, "PBE0-D3(BJ)": -32.5, "r²SCAN-D4": -38.2, "LC-ωPBE-D3(BJ)": -31.8, "ωB97M-V in C-PCM": -27.6}, "energy_without_thermal_terms_by_ωB97M-V_kJ_per_mol": -91.2, "centre": "Si2", "centre's_charge": 1.83, "centre's_neighbours": [{"atoms": "Si2–N7", "group": "NH₂(Si), which leaves", "length_ang": 4.502, "bond_order": 0, "charge": -0.98, "hydrogen_bonds_accepted": 1}, {"atoms": "Si2–O1", "group": "OH", "length_ang": 1.639, "bond_order": 0.77, "charge": -0.92, "hydrogen_bonds_accepted": 0}, {"atoms": "Si2–N3", "group": "NH(Si)", "length_ang": 1.707, "bond_order": 0.77, "charge": -1.19, "hydrogen_bonds_accepted": 0}, {"atoms": "Si2–N5", "group": "NH(Si)", "length_ang": 1.701, "bond_order": 0.8, "charge": -1.2, "hydrogen_bonds_accepted": 0}, {"atoms": "Si2–O9", "group": "O(P)", "length_ang": 1.658, "bond_order": 0.67, "charge": -0.99, "hydrogen_bonds_accepted": 0}]}], "barrier": {"at_25_C_kJ_per_mol": {"ωB97M-V": 53.3, "PBE0-D3(BJ)": 52.1, "r²SCAN-D4": 45.9, "LC-ωPBE-D3(BJ)": 50.3, "ωB97M-V in C-PCM": 55.2}, "range_over_the_methods_kJ_per_mol": 9.3, "that_range_as_percent_of_ωB97M-V's_barrier": 17, "by_ωB97M-V_it_runs": "from the separate reactants to saddle 1", "its_parts_by_ωB97M-V_kJ_per_mol": {"energy_in_a_vacuum": -131.8, "the_continuum": 121.4, "zero_point_energy": 3.6, "thermal_enthalpy": -1.9, "minus_T_times_entropy": 62.0}, "the_same_rise_by_the_structures'_B3LYP-D4_kJ_per_mol": 65.5}, "rates": [{"celsius": 25, "barrier_by_ωB97M-V_kJ_per_mol": 53.3, "log10_of_the_rate_per_second_with_1_mol_per_L_of_etchant": {"ωB97M-V": 3.5, "PBE0-D3(BJ)": 3.7, "r²SCAN-D4": 4.8, "LC-ωPBE-D3(BJ)": 4.0, "ωB97M-V in C-PCM": 3.1}, "log10_of_the_dilute_rate_constant_from_the_separate_reactants_by_ωB97M-V_L_per_mol_s": 3.5}, {"celsius": 80, "barrier_by_ωB97M-V_kJ_per_mol": 64.9, "log10_of_the_rate_per_second_with_1_mol_per_L_of_etchant": {"ωB97M-V": 3.3, "PBE0-D3(BJ)": 3.5, "r²SCAN-D4": 4.4, "LC-ωPBE-D3(BJ)": 3.7, "ωB97M-V in C-PCM": 3.0}}, {"celsius": 160, "barrier_by_ωB97M-V_kJ_per_mol": 81.7, "log10_of_the_rate_per_second_with_1_mol_per_L_of_etchant": {"ωB97M-V": 3.1, "PBE0-D3(BJ)": 3.3, "r²SCAN-D4": 4.0, "LC-ωPBE-D3(BJ)": 3.5, "ωB97M-V in C-PCM": 2.9}}], "another_path": {"mechanism": "associative: the centre takes a new group, and the bond breaks afterwards", "points": ["the reactants' complex", {"point": "saddle 3", "what": "Between the two ends of its descents, Si2–O9 forms.", "unstable_mode_per_cm": "94i", "that_mode_mostly_changes": ["Si2–O9"], "free_energy_at_25_C_kJ_per_mol": {"ωB97M-V": 58.8, "PBE0-D3(BJ)": 60.5, "r²SCAN-D4": 54.6, "LC-ωPBE-D3(BJ)": 59.7, "ωB97M-V in C-PCM": 60.8}, "energy_without_thermal_terms_by_ωB97M-V_kJ_per_mol": -23.7, "centre": "Si2", "centre's_charge": 1.76, "centre's_neighbours": [{"atoms": "Si2–N7", "group": "NH₂(Si), which leaves", "length_ang": 1.859, "bond_order": 0.53, "charge": -0.96, "hydrogen_bonds_accepted": 0}, {"atoms": "Si2–O1", "group": "OH", "length_ang": 1.642, "bond_order": 0.78, "charge": -0.91, "hydrogen_bonds_accepted": 0, "angle_from_the_leaving_atom": 110}, {"atoms": "Si2–N3", "group": "NH(Si)", "length_ang": 1.712, "bond_order": 0.82, "charge": -1.17, "hydrogen_bonds_accepted": 0, "angle_from_the_leaving_atom": 115}, {"atoms": "Si2–N5", "group": "NH(Si)", "length_ang": 1.761, "bond_order": 0.69, "charge": -1.19, "hydrogen_bonds_accepted": 0, "angle_from_the_leaving_atom": 98}, {"atoms": "Si2–O9", "group": "O(P)", "length_ang": 2.203, "bond_order": 0.26, "charge": -1.01, "hydrogen_bonds_accepted": 1, "angle_from_the_leaving_atom": 80}]}, "intermediate 2", "saddle 2", "the products' complex"], "barrier_at_25_C_kJ_per_mol": {"ωB97M-V": 58.8, "PBE0-D3(BJ)": 60.5, "r²SCAN-D4": 54.6, "LC-ωPBE-D3(BJ)": 59.7, "ωB97M-V in C-PCM": 60.8}}, "a_third_path": {"mechanism": "associative: the centre takes a new group, and the bond breaks afterwards", "points": ["the reactants' complex", {"point": "saddle 4", "what": "Between the two ends of its descents, Si2–O9 forms.", "unstable_mode_per_cm": "33i", "that_mode_mostly_changes": ["Si2–O9"], "free_energy_at_25_C_kJ_per_mol": {"ωB97M-V": 49.9, "PBE0-D3(BJ)": 54.0, "r²SCAN-D4": 48.5, "LC-ωPBE-D3(BJ)": 51.7, "ωB97M-V in C-PCM": 46.2}, "energy_without_thermal_terms_by_ωB97M-V_kJ_per_mol": -16.8, "centre": "Si2", "centre's_charge": 1.79, "centre's_neighbours": [{"atoms": "Si2–N7", "group": "NH(Si), which leaves", "length_ang": 1.743, "bond_order": 0.72, "charge": -1.17, "hydrogen_bonds_accepted": 1}, {"atoms": "Si2–O1", "group": "OH", "length_ang": 1.676, "bond_order": 0.7, "charge": -0.91, "hydrogen_bonds_accepted": 0, "angle_from_the_leaving_atom": 99}, {"atoms": "Si2–N3", "group": "NH(Si)", "length_ang": 1.715, "bond_order": 0.77, "charge": -1.2, "hydrogen_bonds_accepted": 0, "angle_from_the_leaving_atom": 116}, {"atoms": "Si2–N5", "group": "NH(Si)", "length_ang": 1.717, "bond_order": 0.77, "charge": -1.19, "hydrogen_bonds_accepted": 0, "angle_from_the_leaving_atom": 115}, {"atoms": "Si2–O9", "group": "O(P)", "length_ang": 2.754, "bond_order": 0.07, "charge": -1.03, "hydrogen_bonds_accepted": 0, "angle_from_the_leaving_atom": 73}]}, {"point": "intermediate 3", "what": "an adduct", "molecules": "Si₄H₁₅PN₃O₅⁻ + 3 H₂O", "free_energy_at_25_C_kJ_per_mol": {"ωB97M-V": 45.8, "PBE0-D3(BJ)": 49.8, "r²SCAN-D4": 44.8, "LC-ωPBE-D3(BJ)": 46.7, "ωB97M-V in C-PCM": 42.1}, "energy_without_thermal_terms_by_ωB97M-V_kJ_per_mol": -26.5, "centre": "Si2", "centre's_charge": 1.74, "centre's_neighbours": [{"atoms": "Si2–N7", "group": "NH(Si), which leaves", "length_ang": 1.768, "bond_order": 0.68, "charge": -1.16, "hydrogen_bonds_accepted": 1}, {"atoms": "Si2–O1", "group": "OH", "length_ang": 1.743, "bond_order": 0.59, "charge": -0.94, "hydrogen_bonds_accepted": 0, "angle_from_the_leaving_atom": 92}, {"atoms": "Si2–N3", "group": "NH(Si)", "length_ang": 1.738, "bond_order": 0.74, "charge": -1.18, "hydrogen_bonds_accepted": 0, "angle_from_the_leaving_atom": 119}, {"atoms": "Si2–N5", "group": "NH(Si)", "length_ang": 1.739, "bond_order": 0.75, "charge": -1.17, "hydrogen_bonds_accepted": 0, "angle_from_the_leaving_atom": 119}, {"atoms": "Si2–O9", "group": "O(P)", "length_ang": 2.029, "bond_order": 0.31, "charge": -0.98, "hydrogen_bonds_accepted": 0, "angle_from_the_leaving_atom": 84}]}, {"point": "saddle 5", "what": "Between the two ends of its descents, H36 moves from O16 to N7.", "unstable_mode_per_cm": "650i", "that_mode_mostly_changes": ["N7–H36", "O16–H36"], "free_energy_at_25_C_kJ_per_mol": {"ωB97M-V": 73.5, "PBE0-D3(BJ)": 65.9, "r²SCAN-D4": 59.5, "LC-ωPBE-D3(BJ)": 65.4, "ωB97M-V in C-PCM": 79.1}, "energy_without_thermal_terms_by_ωB97M-V_kJ_per_mol": -3.8, "centre": "Si2", "centre's_charge": 1.73, "centre's_neighbours": [{"atoms": "Si2–N7", "group": "NH(Si), which leaves", "length_ang": 1.821, "bond_order": 0.62, "charge": -1.08, "hydrogen_bonds_accepted": 1}, {"atoms": "Si2–O1", "group": "OH", "length_ang": 1.774, "bond_order": 0.54, "charge": -0.88, "hydrogen_bonds_accepted": 1, "angle_from_the_leaving_atom": 92}, {"atoms": "Si2–N3", "group": "NH(Si)", "length_ang": 1.761, "bond_order": 0.72, "charge": -1.15, "hydrogen_bonds_accepted": 1, "angle_from_the_leaving_atom": 120}, {"atoms": "Si2–N5", "group": "NH(Si)", "length_ang": 1.737, "bond_order": 0.76, "charge": -1.17, "hydrogen_bonds_accepted": 0, "angle_from_the_leaving_atom": 118}, {"atoms": "Si2–O13", "group": "O(P)", "length_ang": 1.848, "bond_order": 0.44, "charge": -0.98, "hydrogen_bonds_accepted": 0, "angle_from_the_leaving_atom": 85}], "other_changing_bonds": [{"atoms": "N7–H36", "length_ang": 1.392, "bond_order": 0.34}, {"atoms": "O16–H36", "length_ang": 1.147, "bond_order": 0.5}]}, "intermediate 2", "saddle 2", "the products' complex"], "barrier_at_25_C_kJ_per_mol": {"ωB97M-V": 73.5, "PBE0-D3(BJ)": 65.9, "r²SCAN-D4": 59.5, "LC-ωPBE-D3(BJ)": 65.4, "ωB97M-V in C-PCM": 79.1}}, "net_reaction": {"about": "That bond's reaction with the neutral reagent, between separate molecules in the continuum with no explicit water, each at 1 mol/L but for water, which is pure. Against eight measured equilibria, ωB97M-V's net reactions are 28 kJ/mol (109%) too favourable for the four in which HF replaces a borate's OH, and 6 (47%) off on average for the rest.", "smiles": "O=P(O)(O)O + O[Si](N[SiH3])(N[SiH3])N[SiH3] >> N[SiH3] + O=P(O)(O)O[Si](O)(N[SiH3])N[SiH3]", "free_energy_at_25_C_kJ_per_mol": {"ωB97M-V": -39.9, "PBE0-D3(BJ)": -37.2, "r²SCAN-D4": -40.9, "LC-ωPBE-D3(BJ)": -38.7, "CCSD(T)": -39.6, "ωB97M-V in C-PCM": -39.7}, "energy_without_thermal_terms_by_ωB97M-V_kJ_per_mol": -42.2}, "starts_in_the_search": 9434, "series": ["Si(OH)–NHSiH₃, with NHSiH₃ or OSiH₃ on the centre, in which what changes is the number of OSiH₃ groups on the centre", "Si(OH)–NHSiH₃, with OH or NHSiH₃ on the centre, in which what changes is the number of NHSiH₃ groups on the centre", "Si(NHSiH₃)₂(OH)–NHSiH₃ with each etchant"], "structures_ang": {"the separate cluster": ["O -1.642 1.956 1.097", "Si -0.668 0.777 0.466", "N 0.678 0.468 1.483", "Si 1.317 -1.089 1.892", "N -0.124 1.355 -1.051", "Si 1.510 1.366 -1.620", "N -1.495 -0.709 0.227", "Si -1.572 -1.609 -1.249", "H -2.091 1.777 1.937", "H 1.152 1.270 1.901", "H 2.598 -0.873 2.610", "H 1.571 -1.911 0.683", "H 0.411 -1.870 2.775", "H -0.816 1.770 -1.677", "H 2.138 0.027 -1.495", "H 1.485 1.760 -3.050", "H 2.373 2.328 -0.883", "H -2.014 -1.101 1.014", "H -2.256 -2.893 -0.956", "H -2.333 -0.905 -2.315", "H -0.219 -1.894 -1.790"], "the reactants' complex": ["O -1.085 1.303 0.801", "Si 0.512 0.930 0.651", "N 0.744 -0.776 0.887", "Si 1.954 -1.700 0.025", "N 1.122 1.288 -0.907", "Si 2.497 2.260 -1.289", "N 1.367 1.810 1.844", "Si 2.566 1.245 2.957", "O -3.592 -2.300 -1.548", "P -2.878 -1.453 -0.544", "O -3.747 -1.448 0.794", "O -1.511 -2.203 -0.162", "O -2.545 -0.025 -0.936", "O -2.610 0.011 2.710", "O -0.810 0.176 -3.016", "O -2.031 -2.272 -3.893", "H -1.685 0.881 0.116", "H 0.514 -1.138 1.817", "H 3.287 -1.053 0.025", "H 1.538 -1.907 -1.381", "H 2.058 -3.016 0.703", "H 0.574 0.949 -1.709", "H 3.710 1.806 -0.563", "H 2.737 2.150 -2.749", "H 2.305 3.698 -0.957", "H 1.100 2.789 1.956", "H 2.001 0.348 4.000", "H 3.160 2.429 3.624", "H 3.632 0.485 2.258", "H -3.341 -0.914 1.543", "H -0.796 -1.623 0.211", "H -1.991 0.539 2.151", "H -2.037 -0.541 3.265", "H -1.089 0.907 -3.587", "H -1.470 0.160 -2.276", "H -1.531 -1.449 -3.710", "H -2.625 -2.349 -3.113"], "saddle 1": ["O 1.571 -1.814 -1.274", "Si 0.196 -1.048 -0.521", "N 1.038 -0.698 1.051", "Si 2.783 -0.805 1.183", "N 0.265 0.239 -1.678", "Si 1.375 0.454 -2.975", "N -0.845 -2.435 -0.566", "Si -2.486 -2.581 -0.060", "O -1.376 -0.164 0.248", "P -1.534 0.997 1.244", "O -2.282 0.627 2.489", "O -0.068 1.502 1.538", "O -2.309 2.193 0.554", "O -0.784 -1.512 3.496", "O -1.172 3.474 -1.437", "O 1.227 3.247 -0.174", "H 1.773 -2.714 -0.991", "H 0.567 -1.170 1.838", "H 3.316 -2.180 1.026", "H 3.408 0.099 0.194", "H 3.144 -0.337 2.548", "H -0.433 0.971 -1.585", "H 0.998 1.730 -3.648", "H 1.321 -0.615 -4.009", "H 2.794 0.583 -2.553", "H -0.455 -3.264 -1.011", "H -2.871 -3.991 -0.368", "H -3.456 -1.721 -0.786", "H -2.711 -2.401 1.397", "H 0.583 0.581 1.359", "H 0.804 2.654 0.490", "H -1.219 -2.306 3.152", "H -1.366 -0.772 3.198", "H -1.156 3.058 -2.313", "H -1.877 2.614 -0.255", "H 1.470 4.046 0.317", "H -0.234 3.461 -1.116"], "intermediate 1": ["O -0.812 2.023 0.215", "Si 0.326 0.805 -0.247", "N 1.154 1.935 -1.264", "Si 0.579 3.511 -1.676", "N 1.654 -0.641 -0.877", "Si 1.314 -1.314 -2.503", "N 0.800 0.470 1.413", "Si 0.750 1.734 2.612", "O -0.793 -0.289 -0.902", "P -2.364 -0.455 -1.090", "O -2.965 0.027 0.332", "O -2.618 -1.928 -1.282", "O -2.895 0.489 -2.120", "O -1.364 -3.387 0.654", "O -1.468 -1.125 2.275", "O 1.362 -3.112 0.632", "H -2.556 -0.442 1.109", "H 2.035 1.679 -1.702", "H 1.550 4.055 -2.668", "H -0.757 3.512 -2.325", "H 0.536 4.471 -0.544", "H 1.596 -1.443 -0.218", "H 2.606 -1.767 -3.076", "H 0.413 -2.471 -2.356", "H 0.740 -0.276 -3.379", "H -0.642 -0.622 2.059", "H -0.613 1.942 3.158", "H 1.622 1.285 3.731", "H 1.268 3.039 2.130", "H -1.682 1.700 0.496", "H 1.558 -0.194 1.568", "H -1.802 -2.938 -0.114", "H -1.458 -2.721 1.368", "H 2.617 -0.297 -0.801", "H -1.644 -0.970 3.215", "H 1.574 -3.037 1.574", "H 0.380 -3.249 0.606"], "intermediate 2": ["O 0.756 -0.031 0.843", "Si -0.564 -0.619 -0.007", "N -0.629 -0.380 -1.745", "Si -0.385 -1.443 -3.094", "N -1.707 -1.665 0.759", "Si -3.138 -1.151 1.579", "N 0.704 -2.241 -0.267", "Si 1.621 -2.672 1.227", "O -1.589 0.790 0.307", "P -1.385 2.277 0.794", "O -2.669 2.838 1.316", "O -1.013 3.113 -0.527", "O -0.189 2.293 1.739", "O 2.969 1.332 -0.188", "O 2.143 3.534 1.283", "O 0.968 2.047 -1.983", "H 0.551 0.814 1.322", "H -1.368 0.296 -1.950", "H -1.122 -2.730 -2.972", "H -0.846 -0.741 -4.315", "H 1.055 -1.780 -3.233", "H -1.574 -2.673 0.727", "H -4.150 -0.505 0.703", "H -3.761 -2.385 2.133", "H -2.873 -0.237 2.718", "H 1.396 -2.001 -0.987", "H 2.870 -1.890 1.254", "H 1.945 -4.116 1.116", "H 0.778 -2.458 2.416", "H 0.211 -3.065 -0.632", "H -0.223 2.767 -1.038", "H 2.303 0.690 0.145", "H 2.817 2.124 0.380", "H 2.541 3.697 2.151", "H 1.254 3.130 1.476", "H 0.536 1.164 -2.023", "H 1.767 1.881 -1.428"], "saddle 2": ["O 0.668 -0.036 0.707", "Si -0.749 -0.418 -0.056", "N -0.694 -0.344 -1.785", "Si -0.132 -1.415 -3.028", "N -1.796 -1.559 0.670", "Si -3.163 -1.177 1.660", "N 0.775 -2.542 -0.294", "Si 1.556 -2.767 1.270", "O -1.678 0.971 0.265", "P -1.377 2.416 0.870", "O -2.618 2.975 1.481", "O -1.017 3.316 -0.402", "O -0.153 2.279 1.761", "O 2.856 1.342 -0.416", "O 2.235 3.431 1.295", "O 0.772 2.211 -2.025", "H 0.549 0.789 1.248", "H -1.504 0.196 -2.107", "H -0.676 -2.794 -2.929", "H -0.566 -0.831 -4.320", "H 1.349 -1.507 -3.014", "H -1.628 -2.550 0.519", "H -4.264 -0.509 0.920", "H -3.680 -2.465 2.191", "H -2.801 -0.305 2.806", "H 1.481 -2.385 -1.018", "H 2.760 -1.911 1.332", "H 1.988 -4.184 1.428", "H 0.620 -2.467 2.374", "H 0.235 -3.359 -0.593", "H -0.286 2.950 -0.989", "H 2.210 0.684 -0.080", "H 2.773 2.085 0.227", "H 2.688 3.482 2.149", "H 1.335 3.062 1.500", "H 0.326 1.338 -2.084", "H 1.602 1.999 -1.532"], "the products' complex": ["O 1.576 1.785 1.194", "Si 0.516 1.160 0.111", "N 1.184 0.120 -1.066", "Si 2.426 0.434 -2.225", "N -0.249 2.475 -0.651", "Si -1.060 2.434 -2.181", "N -3.333 -1.069 -0.582", "Si -2.566 -1.915 -1.914", "O -0.594 0.245 0.936", "P -0.615 -1.140 1.738", "O -0.122 -0.899 3.143", "O 0.118 -2.178 0.930", "O -2.168 -1.454 1.804", "O 2.818 -2.289 1.022", "O -0.082 1.803 3.829", "O 2.570 -0.154 2.784", "H 2.038 1.120 1.777", "H 0.906 -0.858 -0.955", "H 2.704 1.890 -2.206", "H 3.680 -0.301 -1.906", "H 2.012 0.028 -3.593", "H -0.353 3.334 -0.111", "H -2.066 1.342 -2.246", "H -0.113 2.223 -3.306", "H -1.746 3.735 -2.365", "H -2.632 -1.357 0.894", "H -2.644 -3.365 -1.616", "H -1.157 -1.475 -1.985", "H -3.217 -1.661 -3.226", "H -3.285 -0.048 -0.655", "H 2.826 -0.879 2.166", "H 3.151 -2.031 0.149", "H 1.827 -2.269 0.937", "H -0.157 0.838 3.642", "H 0.442 2.131 3.080", "H -4.316 -1.316 -0.438", "H 1.679 -0.437 3.091"], "saddle 3": ["O 1.037 1.175 -1.368", "Si 0.839 0.898 0.239", "N 1.924 0.232 1.383", "Si 2.620 -1.348 1.522", "N 0.879 2.590 0.723", "Si 0.865 3.958 -0.322", "N -0.957 0.581 0.597", "Si -1.862 1.844 1.520", "O 0.734 -1.242 -0.279", "P 0.573 -1.970 -1.632", "O 2.014 -2.639 -1.986", "O 0.243 -0.948 -2.718", "O -0.362 -3.155 -1.564", "O -1.156 -2.163 1.581", "O -2.799 -2.526 -0.705", "O -2.260 -0.022 -1.874", "H 0.779 0.442 -1.991", "H 2.747 -2.002 -1.950", "H 3.382 -1.808 0.338", "H 1.706 -2.422 1.975", "H 3.629 -1.192 2.615", "H 1.119 2.798 1.692", "H 0.750 5.176 0.524", "H 2.093 4.113 -1.151", "H -0.290 3.931 -1.255", "H -1.446 0.421 -0.321", "H -2.060 3.031 0.671", "H -1.151 2.126 2.780", "H -3.172 1.218 1.815", "H 2.355 0.929 1.990", "H -2.636 -0.863 -1.534", "H -0.372 -2.105 0.993", "H -1.883 -2.373 0.959", "H -1.929 -2.846 -1.084", "H -1.426 -0.307 -2.317", "H -1.068 -0.336 1.076", "H -3.458 -3.195 -0.941"], "saddle 4": ["O 2.343 -2.785 -0.481", "Si 1.151 -1.607 -0.473", "N 1.614 -0.535 0.783", "Si 2.792 -0.804 2.007", "N 1.162 -0.865 -2.021", "Si 0.709 0.709 -2.565", "N -0.232 -2.619 -0.149", "Si -1.814 -2.530 -0.880", "O -1.040 0.059 -0.373", "P -1.414 1.012 0.726", "O -2.204 0.257 1.892", "O -0.254 1.792 1.309", "O -2.578 2.007 0.268", "O -0.927 -1.976 2.544", "O -1.659 3.902 -1.356", "O 0.564 4.076 0.203", "H 3.229 -2.500 -0.744", "H -1.521 -2.683 2.838", "H 2.544 -2.039 2.800", "H 4.172 -0.928 1.461", "H 2.759 0.359 2.930", "H 1.411 -1.510 -2.773", "H 1.010 1.740 -1.551", "H -0.693 0.859 -3.030", "H 1.555 0.994 -3.762", "H 0.058 -3.591 -0.019", "H -2.192 -3.957 -1.117", "H -1.848 -1.860 -2.198", "H -2.869 -1.984 0.002", "H 1.059 0.317 0.912", "H 0.296 3.226 0.654", "H -0.633 -2.246 1.634", "H -1.753 -0.593 2.178", "H -2.186 4.715 -1.322", "H -2.272 2.723 -0.365", "H 0.491 4.759 0.886", "H -0.831 4.103 -0.848"], "intermediate 3": ["O 2.230 -2.486 -0.446", "Si 0.955 -1.302 -0.348", "N 1.616 -0.478 1.032", "Si 2.870 -1.059 2.051", "N 1.152 -0.633 -1.941", "Si 0.365 0.699 -2.692", "N -0.269 -2.550 -0.081", "Si -1.838 -2.556 -0.827", "O -0.632 -0.040 -0.274", "P -1.359 0.964 0.613", "O -2.037 0.220 1.833", "O -0.282 1.886 1.339", "O -2.393 1.779 -0.098", "O -0.919 -2.020 2.594", "O -1.743 4.032 -1.420", "O 0.549 4.011 0.037", "H 3.086 -2.135 -0.724", "H -1.593 -2.654 2.881", "H 2.594 -2.396 2.645", "H 4.199 -1.157 1.385", "H 3.012 -0.093 3.175", "H 1.881 -1.074 -2.499", "H 0.492 1.980 -1.957", "H -1.071 0.504 -3.015", "H 1.062 0.893 -3.999", "H 0.154 -3.480 -0.091", "H -2.241 -3.985 -0.945", "H -1.867 -1.974 -2.192", "H -2.876 -1.879 -0.015", "H 1.180 0.392 1.330", "H 0.059 2.683 0.818", "H -0.647 -2.317 1.679", "H -1.595 -0.629 2.161", "H -2.384 4.713 -1.166", "H -2.040 3.206 -0.955", "H 0.585 4.768 0.641", "H -0.253 4.165 -0.529"], "saddle 5": ["O -0.933 1.541 1.236", "Si -0.036 0.687 -0.034", "N -1.442 -0.351 -0.251", "Si -3.053 0.290 -0.131", "N 0.199 2.091 -1.029", "Si 0.812 2.117 -2.639", "N 1.282 0.218 1.132", "Si 2.972 0.439 0.662", "O 1.132 -2.776 -1.051", "P 1.084 -1.613 -2.024", "O 2.179 -1.543 -3.045", "O -0.351 -1.819 -2.776", "O 0.952 -0.247 -1.285", "O -1.491 -2.138 2.015", "O -1.346 0.173 3.537", "O 1.065 -2.292 1.432", "H -0.580 2.408 1.481", "H -1.360 -1.019 -1.019", "H -3.572 0.308 1.257", "H -3.927 -0.624 -0.918", "H -3.210 1.653 -0.701", "H -0.226 2.959 -0.708", "H 0.098 1.211 -3.580", "H 0.597 3.506 -3.141", "H 2.264 1.838 -2.763", "H 1.110 0.628 2.053", "H 3.506 -0.797 0.051", "H 3.722 0.704 1.917", "H 3.171 1.580 -0.257", "H 1.082 -2.573 0.436", "H -2.191 0.462 3.913", "H -1.492 -1.431 2.704", "H -1.554 -1.606 1.183", "H -1.230 0.717 2.711", "H -0.514 -1.146 -3.458", "H 1.171 -1.153 1.349", "H 0.112 -2.399 1.740"]}, "run_times": ["search by a learned potential (OrbMol-v2) plus a model of solvation (37 atoms): 1,396 s on 32 vCPUs (AMD EPYC).", "convergence of saddles, with the descents to their ends, by B3LYP-D4 in C-PCM water, in PySCF, 5 runs (37 atoms): 1,183 to 2,715 s each on 16 vCPUs (AMD EPYC, Intel Xeon).", "relaxation of the lowest candidates by B3LYP-D4 in C-PCM water, in PySCF, 5 runs (37 atoms): 730 to 1,093 s each on 16 vCPUs (AMD EPYC, Intel Xeon).", "vibrations by B3LYP-D4 in C-PCM water, in PySCF, 20 runs (37 atoms): 735 to 1,513 s each on 32 vCPUs (AMD EPYC, Intel Xeon).", "def2-TZVPD single points in PySCF, in four functionals in SMD water, and in ωB97M-V also in C-PCM and a vacuum, 10 runs (37 atoms): 1,367 to 1,731 s each on 8 vCPUs (AMD EPYC, Intel Xeon).", "search by a learned potential (OrbMol-v2) plus a model of solvation, 3 runs (16 to 22 atoms): 337 to 529 s each on 16 vCPUs (AMD EPYC).", "relaxation of the lowest candidates by B3LYP-D4 in C-PCM water, in PySCF, 2 runs (21 to 22 atoms): 268 to 350 s each on 8 vCPUs (AMD EPYC).", "vibrations by B3LYP-D4 in C-PCM water, in PySCF, 3 runs (16 to 22 atoms): 207 to 675 s each on 16 vCPUs (AMD EPYC, Intel Xeon).", "relaxation of the lowest candidates by B3LYP-D4 in C-PCM water, in PySCF, 3 runs (7 to 16 atoms): 19 to 199 s each on 4 vCPUs (AMD EPYC).", "search by a learned potential (OrbMol-v2) plus a model of solvation, 2 runs (7 to 8 atoms): 22 to 161 s each on 4 vCPUs (AMD EPYC).", "vibrations by B3LYP-D4 in C-PCM water, in PySCF, 2 runs (7 to 8 atoms): 32 to 79 s each on 4 vCPUs (AMD EPYC).", "def2-TZVPD single points in PySCF, in four functionals in SMD water, and in ωB97M-V also in C-PCM and a vacuum, 5 runs (7 to 22 atoms): 45 to 660 s each on 4 vCPUs (AMD EPYC)."]}